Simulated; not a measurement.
{"formula": "SrBiAuSe3", "space_group": "P2_1/m", "property": "Bader charges", "method": {"name": "r²SCAN+rVV10, with Bader's analysis of the density", "program": "our DFT code", "known_error": "In our tests on over 100 crystals, our DFT code's and VASP's mean charges of an element differed by 0.01 e in the median, and by about 0.3 e at most, in perchlorates, where our DFT code's match a calculation with all the electrons."}, "notes": ["Sites are numbered by element in the order of the structure's list, and are given only where an element's atoms differ by 0.05 e or more.", "A Bader charge is not an oxidation state: in a salt it's usually smaller, and in an alloy it also counts how the atoms share the space.", "Our own script averages the atoms' charges, and gives any maximum of the density on a bond between two like atoms of a non-metal or metalloid to those atoms.", "Electrons between the atoms, as in an electride, count as an atom's unless the density has a maximum there.", "The values leave out spin–orbit coupling."], "caution": "The crystal's structure or ground state is in some doubt; see the notes after the results.", "structure": {"cell": {"a": 8.327, "b": 4.065, "c": 10.296, "beta": 116.72}, "sites": [["Sr", "2e", 0.2655, 0.25, 0.2471], ["Bi", "2e", 0.7377, 0.25, 0.1586], ["Au", "2e", 0.1091, 0.25, 0.5021], ["Se", "2e", 0.0604, 0.25, 0.8937], ["Se", "2e", 0.5398, 0.25, 0.8624], ["Se", "2e", 0.6948, 0.25, 0.4924]], "relaxed_in": "r²SCAN+rVV10", "starting_structure": "a calculated one from the Alexandria database"}, "values": {"mean_charges_e": {"Sr": 1.5, "Bi": 1.13, "Au": -0.07, "Se": -0.86}, "charges_of_unlike_sites_e": {"Se1": -0.98, "Se2": -0.92, "Se3": -0.67}, "mean_basin_volumes_Å3": {"Sr": 18.7, "Bi": 23.1, "Au": 23.6, "Se": 30.1}}, "ground_state": {"method": "r²SCAN+rVV10", "program": "our DFT code", "energy_above_hull_meV_per_atom": 68, "magnetic_order": "none"}, "notes_on_the_results": {"notes": ["The remaining notes are on the crystal's structure and ground state.", "The crystal's relaxation moved far from the starting structure."]}, "run_times": {"this_property": ["Our DFT code, r²SCAN+rVV10 single point with Bader charges (12 atoms, 280 k-points): 21 s on 16 vCPUs (AMD EPYC)."]}}